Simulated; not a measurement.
{"formula": "Sr8PdGa2", "space_group": "C2/m", "property": "magnetic ground state among collinear orders", "method": {"name": "r²SCAN+rVV10", "program": "dft", "known_error": "On metals with no moment on V to Ni or in an f shell in our tests, it told rightly whether a magnet has a net moment or is an antiferromagnet in 4 of 7, gave moments to 7 of 18 that have no magnetic order, and made weak magnets' moments several times too large. Its competing phases and elements may have used any of our builds. Put on one zero, their energies agreed within 0.13 meV per atom in nine of ten, but about one magnetic run in fifty ended in another state."}, "notes": ["The moments are spins alone, and a site's is that within a sphere whose radius is about 0.4 of its atom's shortest bond.", "A label such as Sr1 counts that element's sites, in the structure's order."], "caution": "Some of these results are doubtful; see the notes after them.", "values": {"magnetic_order": "antiferromagnetic", "kind_of_order_is_decided_in_this_method": true, "net_moment_μB_per_formula_unit": 0.0, "site_moments_μB": {"Sr1": [0.01, -0.01], "Sr3": [0.02, -0.02], "Sr4": [0.01, -0.01], "Ga": [0.08, -0.08]}, "list_of_orders": [{"order": "parallel spins", "energy_meV_per_magnetic_atom": 0}, {"order": "the ground state's order (spins opposed in all of the Ga–Ga pairs at 7.09 Å)", "energy_meV_per_magnetic_atom": 0.7}, {"order": "spins opposed in all of the Ga–Sr3 pairs at 4.26 Å, all of the Sr3–Sr3 pairs at 4.40 Å, none at 5.34 Å and none of the Ga–Ga pairs at 7.09 Å", "energy_meV_per_magnetic_atom": 15.8}]}, "structure": {"cell": {"a": 24.313, "b": 4.359, "c": 8.666, "beta": 90.7}, "sites": [["Sr", "4i", 0.1124, 0, 0.524], ["Sr", "4i", 0.1249, 0, 0.0071], ["Sr", "4i", 0.257, 0, 0.2794], ["Sr", "4i", 0.4889, 0, 0.7624], ["Pd", "2a", 0, 0, 0], ["Ga", "4i", 0.3435, 0, 0.7193]], "relaxed_in": "r²SCAN+rVV10", "starting_structure": "a calculated one from the Alexandria database"}, "ground_state": {"method": "r²SCAN+rVV10", "program": "dft", "energy_above_hull_meV_per_atom": 59}, "notes_on_the_results": {"notes": ["By their coarse meshes of k-points, the list's energies can be several meV off.", "Spins are parallel out to 6.28 Å, and opposed in all of the Ga–Ga pairs at 7.04 Å and in none at 8.55 Å. Each spin is spread over several atoms or lies between them. The spin density's absolute value adds up to 2.62 μB per formula unit, and the moments within atomic spheres, without their signs, to 0.25. The state that counts as parallel spins has a net moment of 0.60 μB per formula unit, though part of that state's own spin density is opposed, so that its absolute value adds up to 2.54. DFT often gives a metal weak moments that the real one lacks, so this one's may not be real.", "This is the lowest state found from 17 collinear starts. The list's distances and energies, per Ga, are from rougher runs with fewer k-points, on the structure relaxed from parallel spins. With the two compared states relaxed and with the full k-points, this state lies 2.8 meV per Ga below parallel spins. Most of the moment lies outside the spheres of the atoms that count as magnetic, so these energies aren't couplings between those atoms' spins. The list leaves out the starts that lost their opposed spins, or that were compared only on other k-points, and some higher states. On the structure relaxed from parallel spins, this order lies 1.5 meV per Ga below them with the full k-points, and 0.7 below them with a finer mesh."]}}